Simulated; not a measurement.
{"formula": "Ni2ZrIn", "space_group": "Fm-3m", "property": "surface energy and work function", "of": {"face": "(1 0 0)", "termination": "half a plane of Ni, with ZrIn at 1.57 Å beneath it as cut"}, "method": {"name": "r²SCAN on a slab", "program": "dft", "known_error": "In our r²SCAN tests, work functions were 0.2 eV too low on average and up to 0.7 (37 faces of 16 crystals), and five elements' mean surface energies within 21% of measurement; compounds' are untested."}, "notes": ["The slab has no spin, so any moment that Ni would take up at the face is left out.", "The surface stress is rough: in our test on one face of a metal, it went from 0.8 to 1.9 N/m with the mesh and the thickness.", "The cut leaves half of one plane on each side, and a face that ends in a whole plane can have very different values.", "The cut breaks 20.4 Ni–In (2.71 Å), 20.4 Ni–Ni (3.13 Å), 20.4 Ni–Zr (2.71 Å) and 10.2 Zr–In (3.13 Å) bonds per nm², for the two new faces together.", "The slab is bare and stoichiometric. A learned potential (PET-OMat) chose its cut and starting positions, from which r²SCAN relaxed it. A reconstruction may have been missed, and no other thickness was tried."], "values": {"surface_energy_J_per_m2": 2.09, "work_function_eV": 4.26, "tensile_surface_stress_averaged_over_directions_N_per_m": 1.3, "outer_atoms_move_out_from_slab_middle_A": {"Ni": -0.28}}, "structure": {"cell": {"a": 6.269}, "sites": [["Ni", "8c", 0.25, 0.25, 0.25], ["Zr", "4a", 0, 0, 0], ["In", "4b", 0.5, 0.5, 0.5]], "relaxed_in": "r²SCAN", "starting_structure": "a calculated one from the Materials Project", "slab": {"atoms": 40, "thickness_A": 15.7, "surface_cell": {"a": 6.27, "b": 6.27, "gamma": 90.0}}}, "ground_state": {"method": "r²SCAN", "program": "dft", "energy_above_hull_meV_per_atom": 1, "magnetic_order": "none"}, "notes_on_the_results": {"notes": ["Another cut of this face gives 2.05 J/m², as the mean of its two sides."]}, "run_times": {"this_property": ["The learned potential PET-OMat, first guess at the structure, which DFT may not use (4 atoms): 13 s on 4 vCPUs (Intel Xeon).", "The learned potential PET-OMat, screening and relaxations of candidate slabs, 3 runs (at most 112 atoms): from 19 s (1 face) to 2.1 min (8 faces) on 16 vCPUs, summing to 2.9 min.", "r²SCAN relaxation in a fixed cell, 5 runs (cell with vacuum): from 18 s (16 atoms, 81 k-points, 5 steps) to 89 s (40 atoms, 36 k-points, 5 steps) on 16 vCPUs (AMD EPYC), summing to 3.5 min.", "r²SCAN single point, 6 runs: from 21 s (16 atoms, 169 k-points, cell with vacuum) to 66 s (32 atoms, 104 k-points, cell with vacuum) on 16 vCPUs (AMD EPYC), summing to 4.0 min.", "r²SCAN single point, 4 runs: from 34 s (4 atoms, 3,042 k-points) to 67 s (4 atoms, 3,510 k-points) on 4 vCPUs (AMD EPYC), summing to 3.3 min.", "Together these used 3.0 vCPU-hours.", "These runs were for 5 cuts of its faces together."]}}